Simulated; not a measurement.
{"reaction": "InMe2(OiPr) + H2O → InMe2(OH) + iPrOH", "what": "Exchange of OiPr in isopropoxodimethylindium with H2O, in the gas", "ligands": {"Me": "methyl", "OiPr": "isopropoxo", "OH": "hydroxo"}, "about": "Each species is calculated as one uncharged molecule in vacuum, in its lowest form found, whatever its form in a real solid, liquid or vapour. Molecules are chosen to fill series, and some have never been made.", "series": ["Exchange of OiPr in MMe2(OiPr) with H2O, in the gas", "Exchange of X in InMe2X with H2O, in the gas", "Exchange of OiPr in InMe2(OiPr) with a co-reactant, in the gas"], "method": {"program": "The DFT code, in Gaussian basis sets, with all electrons and scalar relativity (X2C).", "structures": "Shapes, conformers and spins were searched with the learned potential OrbMol-v2. The lowest few of each spin were then relaxed in PBE0-D3(BJ), which also gave the harmonic vibrations. That used x2c-TZVPPall on C and H, and the energies' basis on other atoms.", "energies": "Single points on those structures, each with a search for lower electronic states, in x2c-TZVPPall (quadruple zeta from K on) with added diffuse functions, and with no counterpoise correction. Open shells are unrestricted, and so is a singlet where that lowers it. Each species has the spin that is lowest in ωB97M-V, which is the main method. ωB97M(2) is a double hybrid.", "CCSD(T)": "On restricted Hartree–Fock orbitals, in x2c-TZVPPall, plus MP2's change on going to x2c-QZVPPall with added diffuse functions. Hf to Hg instead have cc-pwCVTZ-PP and cc-pwCVQZ-PP, with core potentials. The valence is correlated, with any shells just under it, and the rest is frozen. It isn't extrapolated to a complete basis.", "thermal_terms": "An ideal gas at 1 bar, of rigid rotors with PBE0-D3(BJ)'s unscaled harmonic vibrations. The entropy of modes under about 100 cm⁻¹ is damped by Grimme's formula. Only one conformer counts, so entropies and free energies of floppy molecules are rough. All the methods share these terms, and the spin–orbit shift.", "charges_and_bond_orders": "Intrinsic charges and spin populations come from the DFT code's own form of intrinsic atomic orbitals, and bond orders are Wiberg–Mayer indices in similar orbitals.", "spin_orbit_coupling": "Its shift is that of self-consistent two-component PBE0, in a triple-zeta basis with spin–orbit core potentials on heavy atoms. A light degenerate radical has its first-order lowering instead, and a free F, Cl or Br atom has its hydride's shift plus that lowering (an atom's from the DFT code's built-in PBE atom)."}, "check_against_measurements": "This reaction counts as unchecked, as the check had too few cases like it. On 30 measured exchange enthalpies (nearly all the mean, per ligand, of replacing all of a centre's halides, methyls or hydrides with HF or water), ωB97M-V is off by a mean of 5 kJ/mol (11%), and passes the marks that were set beforehand.", "check_of_the_search": "Of 139 random reactions that were searched again, with 2.5 times the effort and other random starts, 0 of 263 species and 2 of 32 saddles came out over 4 kJ/mol lower. The largest fall in a barrier was 41 kJ/mol (13%). The reaction enthalpies moved by a mean of 0.1 kJ/mol (0.04%). That leaves out 1 whose repeat hadn't ended.", "products_less_reactants": {"enthalpy_at_298_K_kJ_per_mol": {"ωB97M-V": 1.6, "PBE0-D3(BJ)": 2.0, "r²SCAN-D4": 1.9, "ωB97M(2)": 2.9, "CCSD(T)": 5.6}, "agreement": "The 5 values leave its sign open, as at least one is within 4 kJ/mol of zero. They span 4 kJ/mol.", "its_parts_kJ_per_mol": {"ωB97M-V electronic energy": -0.2, "spin–orbit shift": 0.0, "PBE0-D3(BJ) zero-point energy": 5.9, "heating to 298 K": -4.1}, "PBE0-D3(BJ)_entropy_at_298_K_J_per_mol_K": 25, "ωB97M-V_Gibbs_energy_at_1_bar_kJ_per_mol": {"298 K": -6, "500 K": -13, "700 K": -21}, "D3(BJ)_dispersion's_part_of_PBE0's_value_kJ_per_mol": 6.1}, "barrier": {"path": "One step, in the reactant's spin, in which one molecule of the co-reactant binds to the centre, and passes a hydrogen to the leaving ligand's donor atom. No other mechanism was searched, and one may be faster. Any complex of the two reactants isn't calculated here. Where a Lewis acid meets a base such as NH3 or H2O, the barrier from their complex can be higher by 100 kJ/mol or more.", "search": "It's the lowest found in 24 tries with the learned potential OrbMol-v2, refined in PBE0-D3(BJ). Only the potential's own saddle, which lies close by, was followed downhill to both sides.", "check_against_measurements": "This kind of step is unchecked, as the check had no such case. A check on 9 measured activation energies (of β-hydride elimination from alkyls of B, Al and Ga, and of the decay of SiH4, Si2H6 and GeH4) missed its marks, as only 5 gave a saddle in PBE0. With ωB97M-V added for such saddles, 9 of the same cases give one, and ωB97M-V is off by a mean of 10 kJ/mol (6.3%), and most on Si2H6, whose saddle lies under its products. Its changes between like molecules are 83% off, and too few are clear for a verdict.", "notes": ["The saddle lies below the separate reactants, which first bind to each other.", "In enthalpy the saddle lies below the separate products, so parting those takes more than this barrier."], "from_the_separate_reactants_to_the_saddle_without_tunnelling": {"enthalpy_at_298_K_kJ_per_mol": {"ωB97M-V": -57.5, "PBE0-D3(BJ)": -60.9, "r²SCAN-D4": -68.8, "ωB97M(2)": -55.6, "CCSD(T)": -55.1}, "agreement": "The 5 values agree on its sign. They span 14 kJ/mol, or 24% of ωB97M-V's.", "its_parts_kJ_per_mol": {"ωB97M-V electronic energy": -52.6, "spin–orbit shift": 0.2, "PBE0-D3(BJ) zero-point energy": 0.8, "heating to 298 K": -5.7}, "PBE0-D3(BJ)_entropy_at_298_K_J_per_mol_K": -163, "ωB97M-V_Gibbs_energy_at_1_bar_kJ_per_mol": {"298 K": -9, "500 K": 24, "700 K": 57}, "D3(BJ)_dispersion's_part_of_PBE0's_value_kJ_per_mol": -8.0}, "saddle_in_PBE0-D3(BJ)": {"imaginary_wavenumber_cm⁻¹": 748, "breaking": [{"bond": "O–H", "length_Å": 1.193, "order": 0.44}, {"bond": "In–O", "length_Å": 2.198, "order": 0.41}], "forming": [{"bond": "O–H", "length_Å": 1.231, "order": 0.4}, {"bond": "In–O", "length_Å": 2.228, "order": 0.39}], "moving_hydrogen's_intrinsic_charge_e": 0.37, "centre's_intrinsic_charge_e": 1.11, "atoms_Å": "In 0.000 0.000 0.000; C -1.437 1.562 0.256; H -1.926 1.476 1.227; H -0.928 2.524 0.205; H -2.201 1.521 -0.520; C 0.152 -2.131 -0.077; H 1.121 -2.396 -0.499; H -0.634 -2.558 -0.700; H 0.070 -2.558 0.923; C 0.503 1.803 -3.199; C 1.496 1.971 -2.067; C 2.877 2.336 -2.576; O 1.574 0.771 -1.327; H 0.817 0.986 -3.853; H -0.493 1.571 -2.812; H 0.426 2.715 -3.795; H 1.142 2.784 -1.414; H 3.251 1.550 -3.236; H 3.575 2.446 -1.745; H 2.855 3.276 -3.131; O 1.857 0.729 0.992; H 2.017 0.866 -0.182; H 2.471 0.091 1.357"}}, "rates": {"method": "Transition-state theory for this one path, with no tunnelling or recrossing, for a free precursor molecule in 100 Pa of the co-reactant. It's capped where the step or its reverse would outrun the collisions of hard spheres 5 Å across. Where the two bind by over about 90 kJ/mol, most of the precursor can be held as their complex, and reacts more slowly than this. It's the forward rate alone, in the high-pressure limit, so a small molecule at a reactor's pressure can be far slower, and a surface far faster. The rates aren't checked against measurements, and an error of 10 kJ/mol changes one 8-fold at 300 °C. The methods share their entropies, whose error can be tenfold too, and isn't in the spread.", "200 °C": "In every method it's at the cap that the reactants' meeting sets, 10^7.0 per s, so the energies don't limit it.", "300 °C": {"log10_of_the_rate_per_s": {"ωB97M-V": 6.8, "PBE0-D3(BJ)": 6.9, "r²SCAN-D4": 6.9, "ωB97M(2)": 6.6, "CCSD(T)": 6.5}, "spread_across_methods_in_powers_of_ten": 0.4, "at the cap that the reactants' meeting sets": ["PBE0-D3(BJ)", "r²SCAN-D4"], "in_ωB97M-V": {"set_by": "the saddle", "ΔH_kJ_per_mol": -57, "log10_of_the_prefactor_of_exp(−ΔH/RT)_per_s": 1.6}}, "400 °C": {"log10_of_the_rate_per_s": {"ωB97M-V": 6.1, "PBE0-D3(BJ)": 6.3, "r²SCAN-D4": 6.9, "ωB97M(2)": 5.9, "CCSD(T)": 5.9}, "spread_across_methods_in_powers_of_ten": 1.0, "at the cap that the reactants' meeting sets": ["r²SCAN-D4"], "in_ωB97M-V": {"set_by": "the saddle", "ΔH_kJ_per_mol": -57, "log10_of_the_prefactor_of_exp(−ΔH/RT)_per_s": 1.7}}}, "species": [{"species": "InMe2(OiPr)", "name": "isopropoxodimethylindium", "formula": "C5H13InO", "spin": "singlet", "starts_relaxed": {"by the learned potential": 32, "by DFT, until clearly higher": 2}, "in_PBE0-D3(BJ)": {"bonds_to_the_centre": [{"ligand": "Me", "count": 2, "distances_Å": {"In–C": 2.145}, "bond_order": 0.85, "relaxed_force_constant_N_per_m": 192, "ligand's_intrinsic_charge_e": -0.3}, {"ligand": "OiPr", "count": 1, "distances_Å": {"In–O": 2.009}, "bond_order": 0.75, "relaxed_force_constant_N_per_m": 260, "ligand's_intrinsic_charge_e": -0.51}], "angles_degrees": {"C–In–C": [139], "C–In–O": [108, 113]}, "centre's_charge_e": {"intrinsic": 1.1, "Bader": 1.39}, "dipole_moment_D": 2.29, "highest_filled_level_eV": -6.96, "orbital_gap_eV": 6.15, "zero_point_energy_kJ_per_mol": 441.5, "entropy_at_298_K_J_per_mol_K": 463, "strongest_harmonic_infrared_bands_[cm⁻¹,km/mol]": [[744, 83], [1012, 87], [1167, 103], [1191, 66], [2926, 60]], "atoms_Å": "In 0.000 0.000 0.000; C -1.378 1.549 0.552; H -1.833 1.351 1.521; H -0.859 2.506 0.583; H -2.169 1.611 -0.197; C 0.320 -2.076 0.388; H 1.169 -2.411 -0.205; H -0.562 -2.659 0.123; H 0.532 -2.240 1.445; C 0.541 2.106 -2.914; C 1.507 1.947 -1.750; C 2.935 2.238 -2.174; O 1.452 0.646 -1.230; H 0.782 1.382 -3.695; H -0.488 1.929 -2.589; H 0.590 3.111 -3.341; H 1.228 2.687 -0.980; H 3.240 1.535 -2.952; H 3.612 2.119 -1.327; H 3.036 3.254 -2.562"}}, {"species": "H2O", "name": "water", "formula": "H2O", "smiles": "O", "spin": "singlet"}, {"species": "InMe2(OH)", "name": "hydroxodimethylindium", "formula": "C2H7InO", "spin": "singlet", "starts_relaxed": {"by the learned potential": 24, "by DFT, until clearly higher": 1}, "in_PBE0-D3(BJ)": {"bonds_to_the_centre": [{"ligand": "Me", "count": 1, "distances_Å": {"In–C": 2.148}, "bond_order": 0.84, "relaxed_force_constant_N_per_m": 192, "ligand's_intrinsic_charge_e": -0.31}, {"ligand": "Me", "count": 1, "distances_Å": {"In–C": 2.138}, "bond_order": 0.86, "relaxed_force_constant_N_per_m": 200, "ligand's_intrinsic_charge_e": -0.3}, {"ligand": "OH", "count": 1, "distances_Å": {"In–O": 2.01}, "bond_order": 0.78, "relaxed_force_constant_N_per_m": 268, "ligand's_intrinsic_charge_e": -0.52}], "angles_degrees": {"C–In–C": [138], "C–In–O": [109, 114]}, "centre's_charge_e": {"intrinsic": 1.13, "Bader": 1.39}, "dipole_moment_D": 2.46, "highest_filled_level_eV": -7.47, "orbital_gap_eV": 6.7, "zero_point_energy_kJ_per_mol": 220.1, "entropy_at_298_K_J_per_mol_K": 373, "strongest_harmonic_infrared_bands_[cm⁻¹,km/mol]": [[355, 80], [568, 105], [722, 42], [744, 40], [769, 87]], "atoms_Å": "In 0.000 0.000 0.000; C 0.606 -0.623 -1.964; H -0.047 -1.399 -2.360; H 1.626 -1.007 -1.922; H 0.592 0.234 -2.638; C -1.430 -0.590 1.475; H -1.963 0.295 1.820; H -2.142 -1.318 1.090; H -0.903 -1.023 2.327; O 1.038 1.571 0.703; H 1.707 1.903 0.105"}}, {"species": "iPrOH", "name": "isopropanol", "formula": "C3H8O", "smiles": "CC(C)O", "spin": "singlet"}], "run_times": ["search over shapes, conformers and spins, with the learned potential OrbMol-v2, 4 runs (3 to 20 atoms): 13 to 149 s each on 4 vCPUs (AMD EPYC).", "PBE0-D3(BJ) relaxations and vibrations, in the DFT code (20 atoms): 286 s on 8 vCPUs (AMD EPYC).", "single points in four functionals, with PBE0's charges and bond orders, in the DFT code, 2 runs (20 to 23 atoms): 138 to 159 s each on 8 vCPUs (AMD EPYC).", "PBE0-D3(BJ) relaxations and vibrations, in the DFT code, 3 runs (3 to 12 atoms): 7 to 65 s each on 4 vCPUs (AMD EPYC).", "single points in four functionals, with PBE0's charges and bond orders, in the DFT code, 3 runs (3 to 12 atoms): 13 to 70 s each on 4 vCPUs (AMD EPYC).", "PBE0 single points without and with spin–orbit coupling, in the DFT code, 2 runs (20 to 23 atoms): 12 to 21 s each on 8 vCPUs (AMD EPYC).", "CCSD(T) in a triple-zeta basis, and MP2 in a quadruple-zeta one, in the DFT code, 2 runs (11 to 20 atoms): 15 to 417 s each on 16 vCPUs (AMD EPYC).", "PBE0 single points without and with spin–orbit coupling, in the DFT code, 3 runs (3 to 12 atoms): 3 to 7 s each on 4 vCPUs (AMD EPYC).", "CCSD(T) in a triple-zeta basis, and MP2 in a quadruple-zeta one, in the DFT code (3 atoms): 3 s on 4 vCPUs (AMD EPYC).", "CCSD(T) in a triple-zeta basis, and MP2 in a quadruple-zeta one, in the DFT code (12 atoms): 17 s on 8 vCPUs (AMD EPYC).", "search for the saddle point, with the learned potential OrbMol-v2 (23 atoms): 433 s on 4 vCPUs (AMD EPYC).", "PBE0-D3(BJ) saddle search and vibrations, in the DFT code (23 atoms): 184 s on 8 vCPUs (AMD EPYC).", "CCSD(T) in a triple-zeta basis, and MP2 in a quadruple-zeta one, in the DFT code (23 atoms): 393 s on 32 vCPUs (AMD EPYC)."]}